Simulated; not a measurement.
{"formula": "Y2WO6", "space_group": "P4_2/mnm", "property": "effective masses", "method": {"name": "r²SCAN without spin–orbit coupling or phonons, as the bare bands' conductivity masses, averaged over each edge's carriers at 300 K", "program": "The DFT code and BoltzTraP2 26.3.1", "known_error": "In our tests against HSE06 with spin–orbit coupling, r²SCAN's mean masses were 8% off for the electrons of 12 semiconductors and 13% off for the holes of nine, which were mostly too light."}, "notes": ["A carrier's mass is the harmonic mean over directions.", "The distance to the next band is the least at one k-point, among the states within 0.1 eV of the edge.", "Spin–orbit coupling on its heavy atoms can change the masses markedly.", "The remaining notes are on the crystal's structure and ground state.", "In a wide-gap oxide of Ti, V, Nb, Ta, Mo or W, the gap in r²SCAN is typically 0 to 15% below the measured edge of absorption, by our tests."], "structure": {"cell": {"a": 4.957, "c": 9.911}, "sites": [["Y", "4e", 0, 0, 0.3325], ["W", "2a", 0, 0, 0], ["O", "4f", 0.2748, 0.2748, 0], ["O", "8j", 0.3161, 0.3161, 0.3554]], "relaxed_in": "r²SCAN", "starting_structure": "a calculated one from the Alexandria database"}, "values": {"electron_mass_mₑ": 2.1, "electron_masses_by_direction_mₑ": {"in the ab plane": 3.4, "along c": 1.2}, "electron_density_of_states_mass_mₑ": 2.5, "effective_density_of_conduction_states_at_300_K_per_cm3": 9.9e+19, "conduction_bottom_at": "Γ", "distance_to_the_next_conduction_band_eV": 0.19, "hole_mass_mₑ": 2.5, "hole_masses_by_direction_mₑ": {"in the ab plane": 2.5, "along c": 2.3}, "hole_density_of_states_mass_mₑ": 2.5, "effective_density_of_valence_states_at_300_K_per_cm3": 9.7e+19, "valence_top_at": "Γ", "distance_to_the_next_valence_band_eV": 0.18}, "ground_state": {"method": "r²SCAN", "program": "dft", "energy_above_hull_meV_per_atom": 95, "magnetic_order": "none"}, "notes_on_the_results": {"notes": ["The remaining notes are on the crystal's structure and ground state.", "The crystal lies 95 meV per atom above another structure of this formula, one from the Materials Project in space group P2/c."]}, "run_times": {"this_property": ["r²SCAN single point with band energies, 2 runs (18 atoms, 75 k-points): 14 s (bands at 32 k-points) and 15 s (bands at 30 k-points) on 4 vCPUs (AMD EPYC).", "r²SCAN single point with band energies, 4 runs (18 atoms, 75 k-points): from 13 s (bands at 109 k-points) to 21 s (bands at 320 k-points) on 16 vCPUs (AMD EPYC), summing to 64 s.", "BoltzTraP2, band interpolation and Boltzmann transport (18 atoms, 6 bands, 269 irreducible k-points): 10 s on 4 vCPUs (Intel Xeon).", "Together these used 20 vCPU-minutes."]}}